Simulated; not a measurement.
{"formula": "Pb3GeO5", "space_group": "P2_1", "property": "band gap under pressure", "method": {"name": "r²SCAN, from cells of slightly less and more volume with the shape and atoms relaxed, at 0 K", "program": "dft", "known_error": "In our tests of r²SCAN on nine mostly stiff crystals without moments, the gap's dE/d ln V was on average 1.0 eV from the measured one and its dE/dP 7 meV per GPa, though a soft crystal's error per GPa can be many times that."}, "notes": ["The slopes leave out spin–orbit coupling, which can change them.", "The remaining notes are on the crystal's structure and ground state.", "The gap in r²SCAN is typically 20 to 30% too narrow, by our tests.", "With spin–orbit coupling a gap in r²SCAN is usually too narrow, so it needn't be nearer the real one than the gap without."], "caution": "Some of these results are doubtful; see the notes after them.", "values": {"gap_slope_with_pressure_meV_per_GPa": 13.1, "gap_slope_with_log_volume_eV": -0.4, "least_direct_gap_slope_with_log_volume_eV": 0.96, "hydrostatic_bulk_modulus_GPa": 30.3}, "structure": {"cell": {"a": 5.314, "b": 10.552, "c": 5.543, "beta": 93.17}, "sites": [["Pb", "2a", 0.0058, 0, 0.019], ["Pb", "2a", 0.0146, 0.7332, 0.4953], ["Pb", "2a", 0.476, 0.2487, 0.0526], ["Ge", "2a", 0.4758, 0.0082, 0.5536], ["O", "2a", 0.1248, 0.6936, 0.8933], ["O", "2a", 0.2, 0.5434, 0.4029], ["O", "2a", 0.3332, 0.0691, 0.8109], ["O", "2a", 0.3296, 0.0904, 0.3058], ["O", "2a", 0.4265, 0.8446, 0.5323]], "relaxed_in": "r²SCAN", "starting_structure": "a measured one from the Crystallography Open Database"}, "ground_state": {"method": "r²SCAN", "program": "dft", "energy_above_hull_meV_per_atom": 0, "band_gap_eV": 2.76, "band_gap_with_spin_orbit_eV": 2.59, "magnetic_order": "none"}, "notes_on_the_results": {"notes": ["With 2% less and more volume (steps of 0.02 in ln V), and the shape and atoms relaxed, the pressure changes by +0.65 and −0.56 GPa, which is a bulk modulus of 30.3 GPa. Each 1% of volume changes a by 0.37%, b by 0.31% and c by 0.33%, and the angles too.", "The r²SCAN gap changes by +9 meV when squeezed and by −7 meV when stretched, so dE/d ln V is −0.40 eV and dE/dP is 13.1 meV per GPa.", "The least direct gap changes by −21 meV when squeezed and by +18 meV when stretched, so its dE/d ln V is 0.96 eV and its dE/dP is −31.5 meV per GPa.", "A slope of under 1 eV in the volume is within the method's error, so even its sign is unsure.", "The remaining notes are on the crystal's structure and ground state.", "Learned potentials relaxed some other structures of this formula and put them higher, and DFT didn't calculate them, so one may still be lower."]}, "run_times": {"this_property": ["r²SCAN relaxation in a fixed cell, 7 runs (18 atoms, 128 k-points): from 27 s (4 steps) to 69 s (6 steps) on 16 vCPUs (AMD EPYC), summing to 5.8 min.", "r²SCAN single point with band energies (18 atoms, 36 k-points, bands at 28 k-points): 34 s on 4 vCPUs (AMD EPYC).", "r²SCAN single point with band energies, 2 runs (18 atoms, 36 k-points, bands at 28 k-points): 11 to 12 s each on 16 vCPUs (AMD EPYC).", "Together these used 1.7 vCPU-hours."]}}